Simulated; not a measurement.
{"formula": "Hf3ZrZnGa11", "space_group": "P4mm", "property": "electric field gradients and quadrupole couplings", "method": {"name": "r²SCAN", "program": "dft", "known_error": "In our tests on 74 crystals, 83 quadrupole couplings of various elements lay typically 10% from the measured ones, and within 25% four times in five, though small ones can be far off."}, "notes": ["The gradients are for atoms at rest. Vzz is the tensor's principal value of largest size. A coupling is the size of eQVzz/h, for the isotope's tabulated quadrupole moment Q (Stone, IAEA, INDC(NDS)-0833, 2021). A site's number counts its element's sites in the structure's order.", "Spin–orbit coupling is left out, which can move the gradients at and beside Hf. In our tests it moved some heavy elements' by next to nothing, and Bi's in Bi₂Se₃ by over half."], "caution": "Some of these results are doubtful; see the notes after them.", "values": {"sites": {"Hf1": {"Vzz_1e21_V_per_m2": -1.69, "asymmetry": 0.0, "isotope": "177Hf", "quadrupole_coupling_size_MHz": 138, "highest_NQR_line_MHz": 29.5}, "Hf2": {"Vzz_1e21_V_per_m2": null}, "Hf3": {"Vzz_1e21_V_per_m2": -1.86, "asymmetry": 0.0, "isotope": "177Hf", "quadrupole_coupling_size_MHz": 151, "highest_NQR_line_MHz": 32.4}, "Zr": {"Vzz_1e21_V_per_m2": 0.21, "asymmetry": 0.0, "isotope": "91Zr", "quadrupole_coupling_size_MHz": 0.912, "highest_NQR_line_MHz": 0.274}, "Zn": {"Vzz_1e21_V_per_m2": 5.14, "asymmetry": 0.0, "isotope": "67Zn", "quadrupole_coupling_size_MHz": 15.2, "highest_NQR_line_MHz": 4.55}, "Ga1": {"Vzz_1e21_V_per_m2": 11.3, "asymmetry": 0.0, "Vzz_axis": "along c", "isotope": "69Ga", "quadrupole_coupling_size_MHz": 46.6, "highest_NQR_line_MHz": 23.3}, "Ga2": {"Vzz_1e21_V_per_m2": 10.1, "asymmetry": 0.0, "Vzz_axis": "along c", "isotope": "69Ga", "quadrupole_coupling_size_MHz": 41.9, "highest_NQR_line_MHz": 20.9}, "Ga3": {"Vzz_1e21_V_per_m2": 10.1, "asymmetry": 0.0, "Vzz_axis": "along c", "isotope": "69Ga", "quadrupole_coupling_size_MHz": 41.6, "highest_NQR_line_MHz": 20.8}, "Ga4": {"Vzz_1e21_V_per_m2": 9.33, "asymmetry": 0.12, "Vzz_axis": "at right angles to c", "isotope": "69Ga", "quadrupole_coupling_size_MHz": 38.6, "highest_NQR_line_MHz": 19.3}, "Ga5": {"Vzz_1e21_V_per_m2": -3.1, "asymmetry": 0.41, "Vzz_axis": "along c", "isotope": "69Ga", "quadrupole_coupling_size_MHz": 12.8, "highest_NQR_line_MHz": 6.58}, "Ga6": {"Vzz_1e21_V_per_m2": 8.7, "asymmetry": 0.03, "Vzz_axis": "at right angles to c", "isotope": "69Ga", "quadrupole_coupling_size_MHz": 36.0, "highest_NQR_line_MHz": 18.0}, "Ga7": {"Vzz_1e21_V_per_m2": -2.25, "asymmetry": 0.16, "Vzz_axis": "along c", "isotope": "69Ga", "quadrupole_coupling_size_MHz": 9.29, "highest_NQR_line_MHz": 4.66}}}, "structure": {"cell": {"a": 3.941, "c": 17.229}, "sites": [["Hf", "1a", 0, 0, 0], ["Hf", "1a", 0, 0, 0.2343], ["Hf", "1b", 0.5, 0.5, 0.4974], ["Zr", "1b", 0.5, 0.5, 0.7343], ["Zn", "1b", 0.5, 0.5, 0.2386], ["Ga", "1a", 0, 0, 0.4856], ["Ga", "1a", 0, 0, 0.7388], ["Ga", "1b", 0.5, 0.5, 0.9966], ["Ga", "2c", 0.5, 0, 0.1196], ["Ga", "2c", 0.5, 0, 0.3611], ["Ga", "2c", 0.5, 0, 0.6143], ["Ga", "2c", 0.5, 0, 0.8682]], "relaxed_in": "r²SCAN", "starting_structure": "a calculated one, made by putting other elements into a structure from the Materials Project or the Crystallography Open Database and relaxing it with the learned potential PET-OMat"}, "ground_state": {"method": "r²SCAN", "program": "dft", "energy_above_hull_meV_per_atom": 13, "magnetic_order": "none"}, "notes_on_the_results": {"notes": ["In 10²¹ V/m², Vzz comes out as +0.64 (asymmetry 0.00) at Hf2. That isn't given as a value, since it changes much with the k-points.", "By Löwdin's projections, Ga1's p orbital along the axis of Vzz holds 0.51 electrons, and the two across it 0.75 each on average; Ga2's p orbital along the axis of Vzz holds 0.54 electrons, and the two across it 0.75 each on average; Ga3's p orbital along the axis of Vzz holds 0.54 electrons, and the two across it 0.75 each on average. These counts move charge from anions to cations, so they compare only between sites with like neighbours, and to about 0.03 electron. In our tests such counts followed large changes of a gradient, but not always those of about 10%.", "At Hf1, Hf3, Zr and Zn, a coarser mesh of k-points may change the gradient by up to a quarter, or by 0.04 × 10²¹ V/m² where it is small."]}, "run_times": {"this_property": ["r²SCAN single point with electric field gradients (16 atoms, 768 k-points): 54 s on 16 vCPUs (Intel Xeon).", "r²SCAN single point with electric field gradients (16 atoms, 324 k-points): 1.8 min on 4 vCPUs (Intel Xeon).", "r²SCAN single point (16 atoms, 324 k-points): 2.3 min on 4 vCPUs (Intel Xeon).", "Together these used 31 vCPU-minutes."]}}